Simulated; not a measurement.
{"formula": "Nb2RhTe4", "space_group": "C2/m", "property": "electric field gradients and quadrupole couplings", "method": {"name": "r²SCAN", "program": "dft", "known_error": "In our tests on 74 crystals, 83 quadrupole couplings of various elements lay typically 10% from the measured ones, and within 25% four times in five, though small ones can be far off."}, "notes": ["The gradients are for atoms at rest. Vzz is the tensor's principal value of largest size. A coupling is the size of eQVzz/h, for the isotope's tabulated quadrupole moment Q (Stone, IAEA, INDC(NDS)-0833, 2021). A site's number counts its element's sites in the structure's order.", "Spin–orbit coupling is left out, which can move the gradients at and beside Te. In our tests it moved some heavy elements' by next to nothing, and Bi's in Bi₂Se₃ by over half."], "caution": "Some of these results are doubtful; see the notes after them.", "structure": {"cell": {"a": 14.317, "b": 3.742, "c": 6.79, "beta": 116.13}, "sites": [["Rh", "2a", 0, 0, 0], ["Nb", "4i", 0.2573, 0, 0.3258], ["Te", "4i", 0.0962, 0, 0.439], ["Te", "4i", 0.3633, 0, 0.0231]], "relaxed_in": "r²SCAN", "starting_structure": "a calculated one from the Alexandria database"}, "values": {"sites": {"Rh": {"Vzz_1e21_V_per_m2": 5.48, "asymmetry": 0.56}, "Nb": {"Vzz_1e21_V_per_m2": -4.17, "asymmetry": 0.03, "Vzz_axis": "towards a neighbouring Te", "isotope": "93Nb", "quadrupole_coupling_size_MHz": 32.3, "highest_NQR_line_MHz": 5.38}, "Te1": {"Vzz_1e21_V_per_m2": 10.1, "asymmetry": 0.54}, "Te2": {"Vzz_1e21_V_per_m2": -20.8, "asymmetry": 0.6}}}, "ground_state": {"method": "r²SCAN", "program": "dft", "energy_above_hull_meV_per_atom": 60, "magnetic_order": "none"}, "notes_on_the_results": {"notes": ["By Löwdin's projections, Nb's d orbitals hold 4.43 electrons, and dxy + dx²−y² − (dxz + dyz)/2 − dz² is −0.23, with z along the axis of Vzz. These counts move charge from anions to cations, so they compare only between sites with like neighbours, and to about 0.03 electron. A positive imbalance makes Vzz more positive, but uneven p orbitals, which aren't counted, often outweigh it.", "At Rh, Te1 and Te2, a coarser mesh of k-points may change the gradient by up to a quarter, or by 0.04 × 10²¹ V/m² where it is small."]}, "run_times": {"this_property": ["r²SCAN single point with electric field gradients, 2 runs (7 atoms): 17 s (1,296 k-points) and 38 s (2,916 k-points) on 16 vCPUs (AMD EPYC).", "r²SCAN single point (7 atoms, 648 k-points): 12 s on 16 vCPUs (AMD EPYC).", "Together these used 18 vCPU-minutes."]}}